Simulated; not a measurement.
{"formula": "In7Te", "space_group": "Fm-3m", "property": "shifts of the vibrations at Γ with pressure", "method": {"name": "harmonic modes at Γ, from force constants by perturbation theory in r²SCAN, in cells with 2% less and more volume, with the shape and atoms relaxed", "program": "The DFT code, with our own scripts for the modes and their slopes", "known_error": "In our only test on a metal, Sb, the slope was nearly twice the measured one, while in 14 insulators without moments, half of 62 measured slopes, all under 10 cm⁻¹ per GPa, were met within 0.4."}, "notes": ["A Grüneisen parameter is −d ln ν/d ln V, and a slope is that times the frequency over the bulk modulus, both at zero pressure and 0 K.", "A line whose frequency is imaginary or zero is given no shift.", "Under 50 cm⁻¹ neither a Grüneisen parameter nor a slope counts as a value, since a small error in the forces can change them much.", "In our tests, two codes' Grüneisen parameters differed by up to 0.15 for lines above 170 cm⁻¹, and mostly by up to 0.4 for those from 90 to 150, and none under 90 was compared. For a line near 90 cm⁻¹ that pressure softens fast, they were −5.9 and −4.4.", "A negative frequency is an imaginary one.", "The k-points can move a metal's low modes far: in our tests a denser mesh raised one by half in one metal, and made a large imaginary one real in another.", "The values leave out spin–orbit coupling."], "caution": "Some of these results are doubtful; see the notes after them.", "structure": {"cell": {"a": 9.636}, "sites": [["In", "4a", 0, 0, 0], ["In", "24d", 0, 0.25, 0.25], ["Te", "4b", 0.5, 0.5, 0.5]], "relaxed_in": "r²SCAN", "starting_structure": "a calculated one from the Alexandria database"}, "values": {"highest_mode_slope_cm-1_per_GPa": null, "highest_mode_gruneisen_parameter": null, "least_gruneisen_parameter_of_modes_from_50_cm-1": null, "modes": [{"frequency_cm-1": -24, "symmetry": "T1u", "allowed_in": "infrared", "gruneisen_parameter": null, "slope_cm-1_per_GPa": null, "kinetic_energy_and_motion": "Te 63%, In 37%"}, {"frequency_cm-1": 18, "symmetry": "T2u", "allowed_in": "neither Raman nor infrared", "gruneisen_parameter": null, "slope_cm-1_per_GPa": null, "kinetic_energy_and_motion": "In 100%"}, {"frequency_cm-1": 19, "symmetry": "Eu", "allowed_in": "neither Raman nor infrared", "gruneisen_parameter": null, "slope_cm-1_per_GPa": null, "kinetic_energy_and_motion": "In 100%"}, {"frequency_cm-1": 35, "symmetry": "T1u", "allowed_in": "infrared", "gruneisen_parameter": null, "slope_cm-1_per_GPa": null, "kinetic_energy_and_motion": "In 95%"}, {"frequency_cm-1": 44, "symmetry": "T2u", "allowed_in": "neither Raman nor infrared", "gruneisen_parameter": null, "slope_cm-1_per_GPa": null, "kinetic_energy_and_motion": "In 100%"}, {"frequency_cm-1": 87, "symmetry": "T1u", "allowed_in": "infrared", "gruneisen_parameter": null, "slope_cm-1_per_GPa": null, "kinetic_energy_and_motion": "In 82%, Te 18%"}, {"frequency_cm-1": 102, "symmetry": "T1u", "allowed_in": "infrared", "gruneisen_parameter": null, "slope_cm-1_per_GPa": null, "kinetic_energy_and_motion": "In 100%"}, {"frequency_cm-1": 106, "symmetry": "A2u", "allowed_in": "neither Raman nor infrared", "gruneisen_parameter": null, "slope_cm-1_per_GPa": null, "kinetic_energy_and_motion": "In 100%"}], "bulk_modulus_GPa": 36}, "ground_state": {"method": "r²SCAN", "program": "dft", "energy_above_hull_meV_per_atom": 113, "magnetic_order": "none"}, "notes_on_the_results": {"notes": ["If it's really a metal, free electrons largely hide the infrared lines.", "An imaginary frequency means that in r²SCAN the crystal would distort along that vibration. Moving the atoms along the vibration at 24i cm⁻¹ would lower the space group to I4mm, R3m or Imm2, or further, depending on how its components are combined.", "No shift counts as a value, since the structure is unstable as calculated.", "Its harmonic spectrum, by frozen waves, has a mode of 24i cm⁻¹ at Γ, so the crystal may distort at 0 K, and all of this is for the undistorted structure."]}, "run_times": {"this_property": ["r²SCAN relaxation in a fixed cell, 3 runs (8 atoms, 432 k-points, 1 step): 3 to 6 s each on 16 vCPUs, summing to 13 s.", "r²SCAN DFPT Γ-point phonons with their ground state, 3 runs (8 atoms, 432 k-points): 3.4 to 13 min each on 16 vCPUs, summing to 28 min.", "Together these used 7.5 vCPU-hours."]}}